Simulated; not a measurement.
{"formula": "BaDy2PdO5", "space_group": "P4/mbm", "property": "point defect", "of": {"defect": "Pd on Dy's site"}, "method": {"name": "r²SCAN supercell at one k-point, searched from several starting structures in PBEsol, corrected for its size, and set against HSE06's band edges", "program": "VASP 6.6.1, with our DFT code for the band edges and the permittivity, and pydefect 0.10.1 for the correction"}, "notes": ["Each charge's spin was chosen at a k-point that splits degenerate levels, and in PBEsol unless another came close there, so a higher one may be the true one. Only the nearest neighbours are listed, so longer bonds may be left out.", "The remaining notes are on the crystal's structure and ground state.", "Dy is calculated as trivalent, with its 4f electrons held in the core, so their moment and levels are left out. Its PAW file is pslibrary's, regenerated with an added f projector that was set by agreement with VASP.", "The gap in r²SCAN is usually too narrow, but the 4f levels that are left out, above all Pr's and Tb's, can really lie inside a wide gap, and make the real one narrower still."], "caution": "Some of these results are doubtful; see the notes after them.", "structure": {"cell": {"a": 6.512, "c": 5.855}, "sites": [["Ba", "2a", 0, 0, 0], ["Dy", "4h", 0.1731, 0.6731, 0.5], ["Pd", "2d", 0, 0.5, 0], ["O", "2b", 0, 0, 0.5], ["O", "8k", 0.3591, 0.8591, 0.259]], "relaxed_in": "r²SCAN", "starting_structure": "a measured one from the Crystallography Open Database"}, "values": {"stable_charges": null, "transition_levels": null, "formation_energy_with_fermi_level_at_valence_band_top_eV": null, "formation_energy_with_fermi_level_in_mid_gap_eV": null}, "ground_state": {"method": "r²SCAN", "program": "our DFT code", "energy_above_hull_meV_per_atom": 0, "magnetic_order_without_4f_moments": "none"}, "notes_on_the_results": {"notes": ["Charges from +1 to −3 were calculated, in a supercell of 72 atoms whose images lie 10.9 Å apart. There, at one mean-value k-point, away from Γ, VASP relaxed 22 defect structures with PBEsol, and then, with r²SCAN, the best at each charge that the defect held. A relaxation stops, often at its first step in the second functional, once it is predicted to gain under 4 meV more in the first or 8 meV in the second, and that gain is counted. One that runs out of steps may have up to 50 meV left. The size correction (after Kumagai and Oba) uses a static permittivity of 23.", "The band edges are HSE06's, by our DFT code, 3.9 eV apart. Aligned by the mean electrostatic potential, HSE06's valence-band top lies 0.80 eV below r²SCAN's, and its conduction-band bottom 0.60 eV above r²SCAN's, whose gap is 2.49 eV with the supercell's settings. The 4f electrons of Dy are held in the core, so any band edge, level or trapping that they would bring is left out. Unless it is said below, a deep level stays put while those edges move, so its depth changes by that edge's shift.", "The defect's levels aren't settled, since at a charge of −3 a run didn't finish or didn't settle.", "The study goes on without counting those runs of the defect, so none of the numbers below is settled. As the Fermi level rises through the gap, the defect's charge goes from +1 to 0, then −1, then −2, then −3. (+1/0) lies 1.12 eV above the valence-band top and 2.77 eV below the conduction-band bottom. (0/−1) lies 1.34 eV above the valence-band top and 2.54 eV below the conduction-band bottom. (−1/−2) lies 2.41 eV above the valence-band top and 1.48 eV below the conduction-band bottom. (−2/−3) lies 3.01 eV above the valence-band top and 0.88 eV below the conduction-band bottom.", "At a charge of −1, with two unpaired electrons and 61% of the atoms' spin on one Pd, it has 5 O at 2.14 to 2.31 Å, where Dy had 8 O at 2.22 to 2.49 Å (of which 3 O are now 2.94 to 2.98 Å away), and lies 0.4 Å off the site. At a charge of −2, with one unpaired electron and 67% of the atoms' spin on one Pd, it has 5 O at 2.20 to 2.68 Å, where Dy had 8 O at 2.22 to 2.49 Å (of which 3 O are now 2.85 to 2.98 Å away), and lies 0.3 Å off the site. At a charge of 0, with one unpaired electron and 79% of the atoms' spin on one Pd and one O, it has 5 O at 2.10 to 2.14 Å, where Dy had 8 O at 2.22 to 2.49 Å (of which 3 O are now 2.97 to 3.09 Å away), and lies 0.5 Å off the site. At a charge of +1, it has 6 O at 2.03 to 2.18 Å, where Dy had 8 O at 2.22 to 2.49 Å (of which 2 O are now 3.23 Å away), and lies 0.4 Å off the site. At a charge of −3, it has 4 O at 2.22 to 2.60 Å, where Dy had 8 O at 2.22 to 2.49 Å (of which 4 O are now 2.75 to 2.79 Å away).", "Formation energy, not settled: 1.10 eV with the Fermi level in mid-gap (0.58 eV at the valence-band top and −3.20 eV at the conduction-band bottom), under the conditions of growth that favour the defect most, with chemical potentials, counted from the elements at 0 K, of −0.07 eV for Pd and −8.10 eV for Dy, in equilibrium with solid BaPdO₂ from our own calculations, solid Ba₄Pd₃O₉ (structure by analogy) and solid DyPd₂O₄ (structure by analogy). Under the conditions that favour it least, it costs 0.55 eV more. Where the energy is below zero, the defect would form until it had moved the Fermi level.", "At a charge of −2 the defect can capture a hole from the valence-band top, which frees 2.41 eV. Its luminescence isn't settled, since its levels aren't, so these numbers are only for information. The atoms then move, by 2.9 amu^½ Å in mass-weighted distance, and give 0.71 eV to phonons, so the emission peaks at 1.70 eV. Of that relaxation, 0.29 eV is the correction for the cell's size, mostly for the ions' polarisation beyond it. The motion and its forces are only those within the cell. By the forces that set off that motion, the phonons' mean energy is 42 meV, and so the Huang–Rhys factor is 17. That makes the band 0.41 eV wide at half its height in the cold, and 0.50 eV at 300 K. The two states' parabolas cross 1.0 eV up, which is the classical barrier to capture without light. Any error in HSE06's gap passes into these energies.", "At a charge of −3 at least one starting structure didn't settle, or rearranged the whole cell, and is left out. Where Pd has a partly filled d or f shell, its levels are less sure, since r²SCAN misplaces such a shell."], "on_the_method": {"known_error": "This sort of defect wasn't checked systematically, but donors' levels deeper than 0.1 eV were 0.4 eV from measured ones on average, and anion vacancies' 0.6 eV; formation energies were 0.5 eV off for Schottky and Frenkel pairs, nearly all in halides, and a like calculation of neutral oxygen vacancies was 0.8 eV off."}}, "run_times": {"this_property": ["Our DFT code, r²SCAN single point (18 atoms, 36 k-points): 13 s on 4 vCPUs (Intel Xeon).", "Our DFT code, HSE06 single point with band energies (18 atoms, 36 k-points, bands at 6 k-points): 2.6 min on 16 vCPUs (Intel Xeon).", "Our DFT code, r²SCAN single point with band energies (18 atoms, 5×5×5 k-mesh, bands at 4 k-points): 21 s on 4 vCPUs (Intel Xeon).", "Our DFT code, r²SCAN DFPT Γ-point phonons, permittivity and Born charges with their ground state (18 atoms, 54 k-points, 96-point k-mesh for the field's response in a reduced basis): 4.4 min on 16 vCPUs (AMD EPYC).", "pydefect, finite-size charge corrections, 24 runs: 2 to 3 s each on 4 vCPUs, summing to 55 s.", "Its runs, timed or not, include those on the perfect crystal, and any on an element, but not those behind its hull of competing phases."]}}